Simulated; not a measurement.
{"formula": "Co3In2O8", "space_group": "C2/m", "property": "surface energy and work function", "of": {"face": "(1 1 0)", "termination": "O, with O at 0.31 Å and In at 0.58 Å beneath it as cut"}, "method": {"name": "r²SCAN on a slab", "program": "dft", "known_error": "In our r²SCAN tests on four faces of Fe and Ni, work functions were 0.25 to 1.0 eV too low, and Fe's mean surface energy matched measurement; other magnets' are untested."}, "notes": ["The slab was started in the crystal's magnetic order, and no other was tried at the face.", "The surface stress is rough: in our test on one face of a metal, it went from 0.8 to 1.9 N/m with the mesh and the thickness.", "The moments are sizes, for each element's outermost atoms, however deep those lie. Each is within a sphere whose radius is about 0.4 of its atom's shortest bond, so a change in that bond at the face changes the value by that alone.", "The cut breaks 7.3 Co–O (1.85 Å) and 7.3 In–O (2.13 Å) bonds per nm², for the two new faces together.", "The slab's atoms weren't shaken in DFT, so any distortion that orders the orbitals at the face may have been missed. In our tests with a U on six faces whose ions have a choice of orbitals, shaking lowered two surface energies, by 12 and 23%.", "The slab is bare and stoichiometric. A learned potential (PET-OMat) chose its cut and starting positions, from which r²SCAN relaxed it. A reconstruction may have been missed, and no other thickness was tried.", "The remaining notes are on the crystal's structure and ground state.", "Without a U, r²SCAN can turn an insulating oxide or halide with moments into a metal.", "r²SCAN can give a metal moments that are too large, or that the real one lacks, and can choose the wrong order."], "caution": "Some of these results are doubtful; see the notes after them.", "structure": {"cell": {"a": 10.376, "b": 5.724, "c": 4.832, "beta": 109.84}, "sites": [["Co", "2a", 0, 0, 0], ["Co", "4h", 0, 0.2545, 0.5], ["In", "4i", 0.2783, 0, 0.8358], ["O", "4i", 0.1001, 0, 0.4108], ["O", "4i", 0.396, 0, 0.5574], ["O", "8j", 0.1111, 0.2219, 0.8965]], "relaxed_in": "r²SCAN", "starting_structure": "a calculated one from the Alexandria database", "slab": {"atoms": 39, "thickness_A": 14.8, "surface_cell": {"a": 4.83, "b": 5.92, "gamma": 107.3}}}, "values": {"surface_energy_J_per_m2": 1.41, "work_function_eV": 5.41, "tensile_surface_stress_averaged_over_directions_N_per_m": 1.0, "outer_atoms_move_out_from_slab_middle_A": {"O": 0.01}, "moment_within_spheres_of_topmost_atoms_μB": {"Co": 1.79}, "their_moment_within_spheres_in_the_crystal_μB": {"Co": 0.32}}, "ground_state": {"method": "r²SCAN", "program": "dft", "energy_above_hull_meV_per_atom": 7, "magnetic_order": "ferromagnetic", "kind_of_order_is_decided_in_this_method": false}, "notes_on_the_results": {"notes": ["In r²SCAN+U (U = 2.3 eV on Co) the crystal is a metal. Here it's relaxed and cut without the U, which our slabs keep only for closed shells, or for magnets with a clear gap. The slab's d or f electrons may still have settled in other orbitals than the crystal's, which isn't checked directly.", "The remaining notes are on the crystal's structure and ground state.", "The magnetic order is undecided, since the lowest states are too close to rank with confidence."]}, "run_times": {"this_property": ["The learned potential PET-OMat, first guess at the structure, which DFT may not use (13 atoms): 15 s on 4 vCPUs (AMD EPYC).", "The learned potential PET-OMat, screening and relaxations of candidate slabs, 4 runs: from 61 s (at most 96 atoms, 1 face) to 4.0 min (at most 96 atoms, 15 faces) on 16 vCPUs (Intel Xeon), summing to 7.3 min.", "r²SCAN relaxation in a fixed cell, 3 runs (spin-polarised, cell with vacuum): from 86 s (39 atoms, 56 k-points, 5 steps) to 3.4 min (52 atoms, 30 k-points, 8 steps) on 16 vCPUs, summing to 8.0 min.", "r²SCAN single point, 5 runs (spin-polarised): from 83 s (13 atoms, 1,728 k-points) to 4.8 min (52 atoms, 72 k-points, cell with vacuum) on 16 vCPUs (AMD EPYC), summing to 13 min.", "r²SCAN single point (13 atoms, 1,680 k-points, spin-polarised): 4.2 min on 4 vCPUs (Intel Xeon 6975P-C).", "Together these used 7.9 vCPU-hours.", "These runs were for 3 cuts of its faces together."]}}